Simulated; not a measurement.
{"formula": "Au5Zn4Al", "space_group": "P4/mmm", "property": "relaxed structure and formation energy", "method": {"name": "r²SCAN", "program": "our DFT code", "known_error": "On alloys and other crystals with few anions or none in our tests, it missed measured formation enthalpies by 0.05 eV per atom and volumes by 1.5% on average. Its competing phases and elements may have used any of our builds. Put on one zero, their energies agreed within 0.13 meV per atom in nine of ten, but about one magnetic run in fifty ended in another state."}, "notes": ["A learned potential took the relaxation's first steps, and DFT finished it. No distortion of lower symmetry was looked for, except any that an order of spins or orbitals brings, so the crystal may be unstable against one.", "The values with spin–orbit coupling rest on a further run, with no atom moved. All the others leave it out. In our tests on six compounds, our DFT code and VASP differed by 0.01 eV per atom on average in the coupling's effect on the formation energy.", "The hull is built from a list of measured and predicted phases of these elements, in the same method. Most of those were relaxed by a learned potential and then loosely by DFT, which in a few left the potential's cell as it was.", "In our tests the cohesive energies of 22 transition metals missed by 0.4 eV per atom on average, and a compound carries its elements' errors in proportion.", "The states at the Fermi level are averaged over about 0.1 eV.", "A label such as Au1 counts that element's sites, in the structure's order.", "The formation energy is relative to fcc Au, hcp Zn and fcc Al.", "Our list of phases has no other structure of this formula, so none was compared."], "structure": {"cell": {"a": 3.181, "c": 15.502}, "sites": [["Au", "1a", 0, 0, 0], ["Au", "2g", 0, 0, 0.1996], ["Au", "2g", 0, 0, 0.4018], ["Zn", "2h", 0.5, 0.5, 0.0994], ["Zn", "2h", 0.5, 0.5, 0.2977], ["Al", "1d", 0.5, 0.5, 0.5]], "relaxed_in": "r²SCAN", "before_relaxation": {"source": "a calculated one from the Alexandria database", "space_group": "P4/mmm", "cell": {"a": 3.178, "c": 16.119}, "sites": [["Au", "1a", 0, 0, 0], ["Au", "2g", 0, 0, 0.199], ["Au", "2g", 0, 0, 0.4026], ["Zn", "2h", 0.5, 0.5, 0.0988], ["Zn", "2h", 0.5, 0.5, 0.2969], ["Al", "1d", 0.5, 0.5, 0.5]]}}, "values": {"formation_energy_eV_per_atom": -0.237, "energy_above_hull_meV_per_atom": 30, "cohesive_energy_eV_per_atom": 2.9, "band_gap_eV": 0.0, "states_at_fermi_level_per_eV_per_atom": 0.23, "unenhanced_sommerfeld_coefficient_mJ_per_K2_per_mol_of_atoms": 0.54, "density_g_per_cm3": 13.48, "volume_Å3_per_atom": 15.68, "magnetic_order": "none", "formation_energy_with_spin_orbit_eV_per_atom": -0.248, "band_gap_with_spin_orbit_eV": 0.0, "states_at_fermi_level_with_spin_orbit_per_eV_per_atom": 0.24, "dimensions_of_bonding": 3, "is_polar": false, "nearest_neighbours_Å": {"Au–Al": 2.72, "Au–Zn": 2.72}, "neighbours": {"Au1": "8 Zn at 2.73 Å and 6 Au (2 at 3.09 and 4 at 3.18 Å)", "Au2": "8 Zn (4 at 2.72 and 4 at 2.73 Å) and 6 Au (1 at 3.09, 1 at 3.13 and 4 at 3.18 Å)", "Au3": "4 Al at 2.72 Å, 4 Zn at 2.77 Å and 6 Au (1 at 3.05, 1 at 3.13 and 4 at 3.18 Å)", "Zn1": "8 Au at 2.73 Å and 6 Zn (1 at 3.07, 1 at 3.08 and 4 at 3.18 Å)", "Zn2": "8 Au (4 at 2.72 and 4 at 2.77 Å), 5 Zn (1 at 3.07 and 4 at 3.18 Å) and 1 Al at 3.14 Å", "Al": "8 Au at 2.72 Å, 2 Zn at 3.14 Å and 4 Al at 3.18 Å"}, "lowest_mixture_of_other_formulas": [{"formula": "AuZn", "space_group": "P2_13", "share_of_atoms": 0.629, "formation_energy_eV_per_atom": -0.232, "structure_is_by_analogy": true}, {"formula": "Au2Zn2Al", "space_group": "P2_1/m", "share_of_atoms": 0.214, "formation_energy_eV_per_atom": -0.313, "structure_is_from": "our own calculations"}, {"formula": "Au7Al4", "space_group": "P2_1/m", "share_of_atoms": 0.157, "formation_energy_eV_per_atom": -0.349, "structure_is_from": "our own calculations"}], "energy_above_that_mixture_meV_per_atom": 30}, "notes_on_the_results": {"notes": ["The AuZn in the mixture lies 10 meV per atom below a measured form, which is in space group Pm-3m (COD 1510322).", "The relaxed crystal is itself among the listed phases, one from Alexandria.", "No lower state came from starting with parallel spins."]}, "run_times": {"relaxation_and_ground_state": ["The learned potential PET-MAD, first guess at the structure, which DFT may not use (10 atoms): 10 s on 4 vCPUs (Intel Xeon).", "Our DFT code, r²SCAN single point, 5 runs (10 atoms): from 14 s (256 k-points, light settings) to 27 s (576 k-points) on 4 vCPUs (Intel Xeon), summing to 1.7 min.", "Our DFT code, r²SCAN relaxation, 2 runs (10 atoms): 13 s (288 k-points, 6 steps) and 22 s (576 k-points, 8 steps) on 16 vCPUs (Intel Xeon).", "Our DFT code, r²SCAN single point with band energies (10 atoms, 288 k-points, bands at 162 k-points): 7 s on 16 vCPUs (AMD EPYC).", "Our DFT code, r²SCAN single point with density of states (10 atoms, 162 k-points, 1,296-point k-mesh for the density of states): 22 s on 4 vCPUs (Intel Xeon).", "Our DFT code, r²SCAN+SOC single point with density of states (10 atoms, 162 k-points, 1,296-point k-mesh for the density of states): 35 s on 16 vCPUs (Intel Xeon).", "Together these used 29 vCPU-minutes."]}}